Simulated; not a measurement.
{"formula": "BiMnO3", "space_group": "C2/c", "property": "the electronic and static permittivities, Born charges and optical vibrations at Γ", "method": {"name": "the dielectric response, starting from the crystal as relaxed in r²SCANh", "program": "our DFT code", "as_run": ["A magnet's response isn't set up here in r²SCANh, and r²SCAN gave no gap of 0.3 eV or more, so the crystal was relaxed again in r²SCAN+U, with a U of 1.7 eV on Mn. Its cell is then 0.9% larger, and its gap on the k-mesh is 0.38 eV."], "in_general": "Perturbation theory gives the electronic permittivity and, except in most magnets, the Born charges. Where it can't take the ground state's functional, another stands in. Harmonic vibrations give the ions' part. Against measurements, r²SCAN's electronic permittivity was typically 5% off (HSE06's 2%), at worst 31% high or 66% low, and the top frequency 3%. Across 120 crystals, r²SCAN's static permittivity was typically 4% off below 20, and 21% above. Our DFT code gives the electrons' response and force constants. A repeat uses VASP. Our own scripts take slopes where runs give only forces or Berry phases, impose symmetry and sum rules, find the modes, and apply Gonze and Lee's formulas."}, "caution": "Some of these results are doubtful; see the notes after them.", "structure": {"cell": {"a": 9.555, "b": 5.625, "c": 9.867, "beta": 111.04}, "sites": [["Bi", "8f", 0.1371, 0.217, 0.6256], ["Mn", "4c", 0.25, 0.25, 0], ["Mn", "4e", 0, 0.2085, 0.25], ["O", "8f", 0.1006, 0.1697, 0.081], ["O", "8f", 0.1452, 0.4254, 0.368], ["O", "8f", 0.1465, 0.0489, 0.8354]], "relaxed_in": "r²SCANh", "starting_structure": "a calculated one from the Materials Project"}, "values": {"electronic_permittivity": null, "static_permittivity": null, "refractive_index": null, "birefringence": null, "lowest_optical_vibration_at_Γ_in_cm⁻¹": null, "highest_vibration_at_Γ_without_the_longitudinal_shift_in_cm⁻¹": null, "highest_vibration_at_Γ_with_the_longitudinal_shift_in_cm⁻¹": null}, "notes_on_the_results": {"notes": ["A magnet's response isn't set up here in r²SCANh, and r²SCAN gave no gap of 0.3 eV or more, so the crystal was relaxed again in r²SCAN+U, with a U of 1.7 eV on Mn. Its cell is then 0.9% larger, and its gap on the k-mesh is 0.38 eV.", "This tool's values are printed only as calculated, and are too unsure to count as results. In PBEsol+U the least direct gap is only 0.30 eV, which is under the limit that we set for relying on the response to a field.", "Our DFT code calculated the vibrations at Γ and the Born charges in r²SCAN+U, from the forces and the Berry phases with atoms moved, for the relaxed crystal, in its magnetic order. Perturbation theory here doesn't take that functional with spin, so the electronic permittivity is PBEsol+U's, on the same structure. HSE06 gave no electronic permittivity. The response to a field didn't converge with the k-points of our usual mesh, and no finer one was run. So PBEsol stood in, with a U of 3.9 eV on Mn. In our tests PBEsol+U's value was 8 to 34% above HSE06's in seven magnets, so it doesn't compare well with another crystal's in HSE06.", "Electronic permittivity ε∞, with the ions held: 10.60 along b, and from 11.43 to 12.24 in the plane of a and c, with a mean of 11.43. Well below the gap and above the vibrations, the mean gives a refractive index of 3.380, and the birefringence is 0.243.", "Born charges in e, as means over directions: Bi +4.58 (principal values +3.92, +4.58 and +5.24), Mn1 +3.45 (principal values +2.21, +3.47 and +4.67), Mn2 +3.56 (principal values +2.56, +3.17 and +4.96), O1 −2.70 (principal values −3.41, −3.04 and −1.66), O2 −2.55 (principal values −3.69, −2.27 and −1.69), O3 −2.83 (principal values −3.87, −2.72 and −1.90).", "Static permittivity, with the ions free and the cell held: 32.1 along b, and from 40.5 to 51.5 in the plane of a and c, with a mean of 41.3. Of the 29.9 that the ions add to the mean, 8.26 comes from the vibration at 89 cm⁻¹ (kinetic energy 58% O, 24% Bi and 18% Mn), 4.20 from that at 140 cm⁻¹ (37% Mn, 34% Bi and 29% O) and 3.88 from that at 106 cm⁻¹ (56% O, 27% Mn and 17% Bi). The lowest vibration that adds 0.1 or more is at 73 cm⁻¹ (92% Bi), and adds 0.53. The polar vibrations' mean frequency, weighted by what each adds and taken over inverse squares, is 113 cm⁻¹.", "Optical vibrations at Γ, without the longitudinal shift, run from 46 to 587 cm⁻¹, and number 57. The lowest one's kinetic energy is 77% Bi and 15% O, and the highest one's 88% O and 12% Mn. With the field that a long polar wave brings, the highest frequency in any direction is 606 cm⁻¹.", "For comparison, the crystal was relaxed again and calculated wholly in PBEsol, with a U of 3.9 eV on Mn. Its volume there is 1.0% smaller. That gives a mean electronic permittivity of 11.78 and a static one of 46.6, with the lowest vibration at 46 cm⁻¹."], "on_the_method": {"caveats": ["This tool's values are printed only as calculated, and are too unsure to count as results.", "Our DFT code calculated the vibrations at Γ and the Born charges in r²SCAN+U, from the forces and the Berry phases with atoms moved, for the relaxed crystal, in its magnetic order. Perturbation theory here doesn't take that functional with spin, so the electronic permittivity is PBEsol+U's, on the same structure. HSE06 gave no electronic permittivity. The response to a field didn't converge with the k-points of our usual mesh, and no finer one was run. So PBEsol stood in, with a U of 3.9 eV on Mn. In our tests PBEsol+U's value was 8 to 34% above HSE06's in seven magnets, so it doesn't compare well with another crystal's in HSE06."]}}, "run_times": {"this_calculation": ["Our DFT code, r²SCAN single point (20 atoms, 48 k-points, spin-polarised): 22 s on 4 vCPUs (AMD EPYC).", "Our DFT code, r²SCAN single point (20 atoms, 405 k-points, spin-polarised): 47 s on 16 vCPUs (Intel Xeon).", "Our DFT code, r²SCAN relaxation, 2 runs (20 atoms, spin-polarised): 23 s (75 k-points, 12 steps) and 57 s (192 k-points, 6 steps) on 16 vCPUs.", "Our DFT code, r²SCAN+U single point, 4 runs (20 atoms, spin-polarised): from 11 s (24 k-points, light settings) to 23 s (48 k-points) on 4 vCPUs (AMD EPYC), summing to 64 s.", "Our DFT code, r²SCAN+U single point, 2 runs (20 atoms, spin-polarised): 14 s (192 k-points) and 16 s (160 k-points) on 16 vCPUs (AMD EPYC).", "Our DFT code, r²SCAN+U search for the lowest filling of the orbitals, 2 runs (20 atoms, 15 k-points, spin-polarised, light settings): 12 to 21 s each on 4 vCPUs (AMD EPYC).", "Our DFT code, r²SCAN+U relaxation (20 atoms, 75 k-points, spin-polarised, 6 steps): 22 s on 16 vCPUs (AMD EPYC).", "Our DFT code, r²SCAN+U single point with band energies, 3 runs (20 atoms, 160 k-points, spin-polarised): from 17 s (bands at 26 k-points) to 2.5 min (bands at 59 k-points) on 16 vCPUs, summing to 3.3 min.", "Our DFT code, r²SCAN+U finite-difference Γ-point phonons with their ground state (20 atoms, 160 k-points, spin-polarised): 22 min on 16 vCPUs (AMD EPYC).", "Our DFT code, r²SCAN+U single point with Berry-phase polarisation, 31 runs (20 atoms, 7×7×7 k-mesh, spin-polarised): 2.8 to 19 min each on 16 vCPUs, summing to 3.6 h.", "Our DFT code, HSE06 single point (20 atoms, 32 k-points, spin-polarised): 7.3 min on 16 vCPUs (Intel Xeon).", "Our DFT code, HSE06 DFPT permittivity and Born charges with their ground state (20 atoms, 32 k-points, spin-polarised): 48 min on 32 vCPUs (Intel Xeon).", "Our DFT code, PBEsol+U single point, 6 runs (20 atoms, spin-polarised): from 7 s (24 k-points, light settings) to 14 s (32 k-points) on 4 vCPUs (AMD EPYC), summing to 60 s.", "Our DFT code, PBEsol+U single point, 3 runs (20 atoms, spin-polarised): from 11 s (192 k-points) to 25 s (160 k-points) on 16 vCPUs (AMD EPYC), summing to 51 s.", "Our DFT code, PBEsol+U search for the lowest filling of the orbitals, 3 runs (20 atoms, 15 k-points, spin-polarised, light settings): 6 to 12 s each on 4 vCPUs (AMD EPYC), summing to 26 s.", "Our DFT code, PBEsol+U single point with band energies, 6 runs (20 atoms, 160 k-points, spin-polarised): from 19 s (bands at 73 k-points) to 2.5 min (bands at 164 k-points) on 16 vCPUs, summing to 4.8 min.", "Our DFT code, PBEsol+U DFPT permittivity and Born charges with their ground state, 3 runs (20 atoms, spin-polarised): from 19 min (160 k-points, 1,280-point k-mesh for the field's response in a reduced basis) to 52 min (640 k-points) on 32 vCPUs (AMD EPYC), summing to 95 min.", "Our DFT code, PBEsol+U relaxation (20 atoms, 75 k-points, spin-polarised, 7 steps): 20 s on 16 vCPUs (AMD EPYC).", "Our DFT code, PBEsol+U DFPT Γ-point phonons, permittivity and Born charges with their ground state (20 atoms, 160 k-points, 1,280-point k-mesh for the field's response in a reduced basis, spin-polarised): 14 min on 32 vCPUs (AMD EPYC).", "Together these used 153 vCPU-hours."]}}